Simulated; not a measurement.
{"material": "amorphous SiO₂/largely crystalline HfO₂ with an oxide layer of 75% Sm and 25% Al", "family": "dipole layers between amorphous silica and largely crystalline hafnia", "design": {"dopant": "Sm", "codopant": "Al", "share": 25}, "added_cations_1e14_per_cm2": {"Al": 1.81, "Sm": 5.44}, "method": "Learned potentials made this structure. NEP89 quenched the two films, and PET-MAD relaxed them, and then, with every mass set to 25 u, melted the middle of the stack at 5000 K, held it at 3200 K for 4.5 ps, cooled it to 1400 K in 9 ps and then to 100 K, and relaxed it. r²SCAN in our DFT code at 500 eV (PAW, Γ point, dipole correction) then relaxed it for up to 12 steps, towards 0.12 eV/Å. Atoms tagged 0 stayed where the potentials put them, and those tagged 2 moved as one body. The undoped stacks' and crystalline oxides' values were calculated beforehand in our DFT code, with the same PAW files. A threshold shift is the vacuum step of a blank, which is the same stack with a layer of HfO₂, less this stack's. The learned potential is poor for open 4f shells, so it melted Y in place of Sm, and only the DFT relaxation tells the two apart. There Sm is trivalent, with its 4f electrons held in the core, so their levels are left out of the gap.", "check_against_measurements": "This method missed its check: for six elements, differences between mean shifts were 0.32 V off, where 0.25 was allowed and predicting no change gives 0.44. That supports a large change's direction, and not its size. The other quantities are unchecked. Measured with Al alone, in other stacks: +40 mV for each 10¹⁴/cm² (Suarez-Segovia et al., IEEE Electron Device Letters), and +0.12 V for 0.56 nm of its oxide (Zheng et al., IEEE Transactions on Electron Devices, 2022). No measured shift was compared for Sm.", "limits": "There is no silicon channel, gate metal or fixed charge, and the layer was put at the interface by hand. The potentials have no explicit long-range electrostatics. PET-MAD's energies favour large dipoles more than r²SCAN's do, so it probably exaggerates differences between layers. The slab's free faces can set its gap. The melt's height is fixed by an assumed volume for each oxide, which the added thickness mostly repeats.", "note": "This is one small glass. Its step scatters from glass to glass by 0.6 to 1.2 V, depending on the layer, so only the mean of many is a prediction. A state's shares are as our DFT code divides it among the atoms, and another division would give other shares.", "caution": "Some of these results are doubtful; see the notes after them.", "zero_of_the_shifts": "The blank only adds HfO₂ to HfO₂, which should shift nothing, yet its vacuum step lies 0.26 ± 0.05 V from that of the stack with no layer, for an unknown cause. So the zero of these shifts is unsure by about that much, and those from the blank were mostly more negative than the measured ones.", "threshold_shift_of_all_cells_V": {"mean": -0.41, "standard_error": 0.08, "cells": 128, "mean_from_the_stack_with_no_layer": -0.145}, "r2SCAN": {"vacuum_step_hafnia_less_silica_eV": -2.101, "slab_gap_eV": 3.668, "highest_filled_state_shares": {"O": 0.94, "Si": 0.02, "Hf": 0.0, "Al": 0.0, "Sm": 0.03}, "lowest_empty_state_shares": {"O": 0.4, "Si": 0.0, "Hf": 0.6, "Al": 0.0, "Sm": 0.0}, "threshold_shift_V": 0.871, "largest_force_left_eV_per_angstrom": 0.165, "dopants": {"Al": {"effective_coordination_number": 4.25, "oxygen_bond_angstrom": 1.815, "share_of_its_oxygens_on_Si": 0.11, "share_of_its_oxygens_on_Hf": 0.89}, "Sm": {"effective_coordination_number": 5.04, "oxygen_bond_angstrom": 2.3, "share_of_its_oxygens_on_Si": 0.46, "share_of_its_oxygens_on_Hf": 0.54}}, "Si_O_Si_bridges": 43, "oxygens_on_one_Si": 10, "O_O_bonds": 0}, "structure_from_the_learned_potentials": {"cell_angstrom": [10.5, 10.5, 29.0], "elements": "O Si O O Si Si O O O O O Si O Si O Si O O Si O O O O Si Si O Si O Si O Si O O O Si Si O O Si O O O Si O Si O Si Si Si O O O Si Si O O O Si O O O O O O O Si O O O O O O O O O Hf Hf O O O O O O O O Hf O O O O O O O Hf O O O O O O Hf Hf O O O O Hf O Hf Hf O O O Hf Hf O O O O Hf O O O Hf O Hf O O O Hf Hf Hf O Hf O Hf O Hf Hf Hf Hf O O Hf O O Al O Sm O O O Sm O O O O O O Sm Al Sm Sm Sm", "tags": "10000011001001100010110110111100101010111001000100110000111000100000101021221112222212211222121221111221111112211112122111212222222222111122111111111111111111111111", "positions_angstrom": [[8.395, 9.461, 9.588], [5.124, 1.172, 6.183], [5.323, 3.706, 8.521], [8.865, 1.651, 5.886], [7.66, 2.62, 6.405], [10.136, 1.412, 6.856], [7.77, 2.675, 12.042], [3.414, 0.184, 10.674], [8.237, 4.099, 6.152], [4.528, 6.225, 8.527], [9.386, 0.107, 12.861], [8.641, 9.618, 8.013], [7.549, 8.554, 5.161], [2.22, 9.882, 11.531], [3.017, 3.122, 12.009], [0.167, 6.698, 8.547], [8.772, 8.165, 7.311], [3.753, 8.69, 8.988], [2.814, 9.919, 9.317], [9.89, 0.076, 7.734], [9.342, 3.618, 10.155], [5.746, 1.713, 13.162], [0.75, 8.021, 7.751], [0.051, 6.118, 11.626], [10.342, 1.076, 12.029], [2.434, 0.303, 8.047], [7.22, 9.022, 10.652], [7.763, 8.089, 11.816], [2.264, 3.955, 10.902], [3.37, 4.579, 9.94], [5.025, 7.752, 8.571], [9.002, 6.321, 5.342], [5.983, 2.012, 10.303], [10.246, 2.674, 7.884], [9.106, 3.574, 11.768], [6.013, 2.256, 8.718], [10.252, 2.649, 12.541], [3.163, 4.462, 7.124], [10.406, 2.579, 9.524], [1.344, 5.148, 11.53], [6.808, 10.45, 11.435], [3.552, 1.296, 5.803], [1.809, 5.321, 6.821], [1.409, 0.58, 12.341], [9.44, 5.14, 6.371], [1.423, 5.681, 8.374], [2.34, 0.419, 6.437], [4.099, 7.529, 16.496], [8.935, 7.883, 5.702], [7.305, 10.165, 7.288], [1.482, 9.392, 10.153], [6.353, 3.89, 15.395], [4.047, 4.688, 8.516], [1.264, 8.144, 6.202], [5.156, 1.198, 7.821], [0.493, 4.634, 6.101], [6.115, 8.22, 9.716], [6.607, 1.539, 11.729], [10.129, 1.19, 10.393], [9.471, 5.82, 7.848], [0.996, 1.225, 6.031], [10.416, 8.448, 5.298], [2.976, 10.277, 14.731], [2.024, 6.709, 5.955], [6.22, 2.295, 5.693], [6.49, 9.203, 6.24], [7.465, 2.416, 8.009], [5.609, 8.139, 7.096], [10.326, 6.815, 10.137], [2.268, 9.375, 5.914], [1.4, 3.004, 9.898], [5.518, 10.246, 5.505], [4.4, 4.975, 23.789], [2.212, 4.881, 16.884], [6.885, 10.224, 22.021], [8.36, 3.224, 23.408], [9.297, 6.543, 19.665], [7.512, 6.37, 17.068], [2.592, 3.37, 14.727], [1.635, 3.221, 22.022], [4.402, 8.473, 23.786], [6.882, 3.225, 22.026], [9.607, 3.233, 21.821], [4.403, 1.474, 23.786], [1.851, 1.39, 16.974], [5.77, 4.975, 22.316], [4.36, 10.226, 21.829], [4.59, 6.467, 17.639], [7.302, 1.284, 15.944], [1.635, 6.721, 22.025], [1.96, 1.469, 23.836], [9.655, 1.476, 23.774], [8.645, 2.638, 17.712], [0.521, 4.971, 22.308], [3.237, 1.927, 19.462], [7.214, 8.475, 23.837], [1.959, 4.969, 23.838], [5.879, 3.226, 18.055], [8.175, 8.16, 19.338], [5.672, 1.454, 20.183], [1.315, 8.52, 18.419], [0.524, 8.47, 22.305], [4.356, 6.726, 21.83], [5.694, 5.085, 20.231], [10.401, 9.951, 17.983], [5.304, 8.601, 16.402], [6.944, 1.453, 18.08], [3.303, 4.737, 19.579], [7.137, 8.273, 17.168], [0.525, 1.47, 22.304], [7.215, 1.473, 23.836], [5.133, 8.529, 19.984], [8.271, 1.37, 19.775], [9.207, 10.026, 19.626], [4.725, 3.296, 19.703], [1.96, 8.472, 23.836], [0.771, 3.25, 18.428], [6.884, 6.724, 22.026], [1.637, 10.222, 22.019], [3.501, 0.333, 16.489], [8.488, 4.816, 19.056], [2.505, 7.123, 19.318], [9.653, 4.976, 23.782], [9.524, 3.063, 19.559], [9.655, 8.472, 23.777], [8.361, 6.722, 23.409], [4.355, 3.229, 21.831], [9.608, 6.725, 21.82], [7.213, 4.974, 23.839], [3.105, 3.22, 23.415], [8.361, 10.222, 23.406], [5.772, 1.473, 22.314], [9.611, 10.225, 21.82], [3.107, 10.22, 23.412], [0.356, 1.34, 20.066], [7.845, 4.412, 16.8], [0.176, 6.743, 18.188], [4.43, 6.606, 19.689], [3.107, 6.72, 23.415], [5.773, 8.474, 22.314], [4.303, 10.449, 19.708], [0.249, 4.988, 20.246], [2.491, 10.149, 18.879], [1.608, 5.239, 18.725], [9.284, 5.141, 12.159], [8.057, 8.784, 15.538], [6.174, 2.151, 14.929], [0.148, 9.175, 15.006], [9.049, 8.518, 13.434], [2.74, 8.754, 12.482], [3.715, 6.697, 15.166], [0.227, 7.233, 12.802], [4.076, 4.511, 15.741], [9.485, 4.372, 15.821], [7.876, 10.116, 17.91], [0.21, 8.541, 20.179], [5.111, 0.304, 17.911], [2.746, 8.464, 16.801], [4.531, 1.81, 15.565], [0.899, 3.385, 16.064], [1.646, 1.532, 18.795], [1.959, 8.255, 14.348], [3.347, 1.711, 13.453], [9.29, 10.469, 16.064]]}, "structure_after_r2SCAN": {"cell_angstrom": [10.5, 10.5, 29.0], "elements": "O Si O O Si Si O O O O O Si O Si O Si O O Si O O O O Si Si O Si O Si O Si O O O Si Si O O Si O O O Si O Si O Si Si Si O O O Si Si O O O Si O O O O O O O Si O O O O O O O O O Hf Hf O O O O O O O O Hf O O O O O O O Hf O O O O O O Hf Hf O O O O Hf O Hf Hf O O O Hf Hf O O O O Hf O O O Hf O Hf O O O Hf Hf Hf O Hf O Hf O Hf Hf Hf Hf O O Hf O O Al O Sm O O O Sm O O O O O O Sm Al Sm Sm Sm", "tags": "10000011001001100010110110111100101010111001000100110000111000100000101021221112222212211222121221111221111112211112122111212222222222111122111111111111111111111111", "positions_angstrom": [[8.422, 9.414, 9.581], [5.124, 1.172, 6.183], [5.323, 3.706, 8.521], [8.865, 1.651, 5.886], [7.66, 2.62, 6.405], [10.136, 1.412, 6.856], [7.699, 2.582, 12.004], [3.234, 0.103, 10.73], [8.237, 4.099, 6.152], [4.528, 6.225, 8.527], [9.225, -0.026, 12.993], [8.641, 9.618, 8.013], [7.549, 8.554, 5.161], [2.0, 9.675, 11.426], [3.157, 3.124, 11.934], [0.167, 6.698, 8.547], [8.772, 8.165, 7.311], [3.753, 8.69, 8.988], [2.767, 9.882, 9.288], [9.89, 0.076, 7.734], [9.363, 3.539, 10.175], [5.678, 1.539, 13.059], [0.75, 8.021, 7.751], [-0.013, 5.935, 11.556], [10.147, 0.91, 12.071], [2.434, 0.303, 8.047], [7.229, 8.951, 10.597], [7.716, 7.932, 11.698], [2.26, 3.826, 10.85], [3.268, 4.565, 9.873], [5.025, 7.752, 8.571], [9.002, 6.321, 5.342], [5.934, 1.929, 10.277], [10.246, 2.674, 7.884], [9.047, 3.454, 11.77], [6.013, 2.256, 8.718], [10.133, 2.493, 12.608], [3.163, 4.462, 7.124], [10.381, 2.462, 9.533], [1.236, 4.924, 11.481], [6.811, 10.358, 11.378], [3.552, 1.296, 5.803], [1.809, 5.321, 6.821], [1.188, 0.316, 12.306], [9.44, 5.14, 6.371], [1.423, 5.681, 8.374], [2.34, 0.419, 6.437], [3.994, 7.157, 16.265], [8.935, 7.883, 5.702], [7.305, 10.165, 7.288], [1.365, 9.327, 9.977], [6.179, 3.656, 15.257], [4.047, 4.688, 8.516], [1.264, 8.144, 6.202], [5.156, 1.198, 7.821], [0.493, 4.634, 6.101], [6.107, 8.2, 9.686], [6.572, 1.43, 11.676], [9.972, 1.102, 10.432], [9.471, 5.82, 7.848], [0.996, 1.225, 6.031], [10.416, 8.448, 5.298], [2.986, 9.922, 14.542], [2.024, 6.709, 5.955], [6.22, 2.295, 5.693], [6.49, 9.203, 6.24], [7.465, 2.416, 8.009], [5.609, 8.139, 7.096], [10.298, 6.741, 10.137], [2.268, 9.375, 5.914], [1.401, 2.767, 9.944], [5.518, 10.246, 5.505], [4.166, 4.625, 23.482], [1.848, 4.637, 16.526], [6.651, 9.873, 21.714], [8.126, 2.874, 23.101], [8.968, 6.183, 19.283], [7.518, 6.129, 17.322], [2.271, 2.945, 14.448], [1.401, 2.87, 21.715], [4.168, 8.123, 23.478], [6.648, 2.875, 21.718], [9.373, 2.882, 21.514], [4.169, 1.124, 23.479], [1.524, 1.013, 16.643], [5.536, 4.625, 22.008], [4.126, 9.876, 21.521], [4.395, 6.014, 17.363], [7.042, 0.969, 15.776], [1.401, 6.37, 21.717], [1.726, 1.118, 23.529], [9.421, 1.126, 23.467], [8.475, 2.313, 17.416], [0.287, 4.621, 22.0], [3.031, 1.58, 19.025], [6.98, 8.125, 23.53], [1.725, 4.618, 23.53], [5.689, 2.906, 17.82], [7.966, 7.931, 19.243], [5.428, 1.098, 19.88], [1.079, 8.177, 18.077], [0.29, 8.12, 21.998], [4.122, 6.376, 21.523], [5.428, 4.736, 19.94], [10.231, 9.692, 17.783], [5.243, 8.156, 16.213], [6.74, 1.142, 17.884], [3.043, 4.377, 19.243], [6.993, 8.02, 17.137], [0.291, 1.12, 21.997], [6.981, 1.123, 23.528], [4.916, 8.166, 19.653], [8.071, 1.094, 19.558], [9.043, 9.735, 19.412], [4.468, 2.955, 19.407], [1.726, 8.122, 23.529], [0.571, 2.902, 18.147], [6.65, 6.373, 21.719], [1.403, 9.871, 21.712], [3.294, 0.114, 16.268], [8.174, 4.36, 18.937], [2.257, 6.77, 19.001], [9.419, 4.626, 23.474], [9.337, 2.727, 19.301], [9.421, 8.122, 23.47], [8.127, 6.372, 23.102], [4.121, 2.879, 21.524], [9.374, 6.375, 21.513], [6.979, 4.623, 23.532], [2.871, 2.87, 23.108], [8.127, 9.872, 23.099], [5.538, 1.123, 22.007], [9.377, 9.874, 21.513], [2.873, 9.87, 23.105], [0.171, 0.996, 19.801], [7.582, 4.153, 16.724], [-0.097, 6.43, 17.882], [4.164, 6.246, 19.388], [2.873, 6.37, 23.108], [5.539, 8.124, 22.007], [4.078, 10.075, 19.392], [-0.021, 4.674, 19.923], [2.272, 9.818, 18.567], [1.343, 4.915, 18.406], [9.192, 5.025, 12.147], [7.96, 8.441, 15.522], [6.001, 1.936, 14.807], [0.082, 8.841, 14.984], [8.902, 8.135, 13.466], [2.582, 8.478, 12.226], [3.63, 6.384, 14.892], [0.192, 6.987, 12.764], [3.811, 4.153, 15.447], [9.118, 4.278, 15.634], [7.704, 9.85, 17.746], [0.052, 8.222, 19.882], [4.927, -0.079, 17.618], [2.653, 8.079, 16.601], [4.321, 1.628, 15.376], [0.497, 3.08, 15.697], [1.397, 1.162, 18.466], [1.893, 7.882, 14.173], [3.272, 1.38, 13.147], [9.18, 10.308, 15.861]]}, "notes_on_the_results": {"known_limit": "Where our DFT code holds a lanthanide's 4f shell in the core, it uses pslibrary's PAW files with an added f projector. That projector was set by agreement with VASP, so a repeat in VASP isn't wholly independent. "}, "run_times": ["melt and quench of 2 cells with the learned potential PET-MAD, 64 runs (164 atoms): 2,030 to 4,439 s each on 4 vCPUs (AMD EPYC, Intel Xeon).", "r²SCAN relaxation in our DFT code, 128 runs (164 atoms): 111 to 1,265 s each on 16 vCPUs (AMD EPYC, Intel Xeon).", "HSE06 single point in our DFT code, 4 runs (164 atoms): 467 to 897 s each on 16 vCPUs (AMD EPYC, Intel Xeon)."]}